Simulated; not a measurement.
{"material": "amorphous C₅₆Si₃₅H₉ at 2.384 g/cm³", "family": "covalent amorphous films", "design": {"base": "C", "second": "Si", "second_percent": 35, "third": "H", "third_percent": 9, "fourth": null, "fourth_percent": 0, "packing": 91}, "nominal_atomic_percent": {"C": 56.0, "H": 9.0, "Si": 35.0}, "method": "One cell of this glass, which learned potentials quenched from the melt and DFT then relaxed. One cell's values scatter about the glass's. Springs hindered gas molecules from forming while it was hot, and where there is Si they also hinder any O from bonding to C or H. The density is an input. So fast a quench leaves far more dangling bonds than a real film has, and the composition may really crystallise or unmix. VASP then calculated the cells in r²SCAN+rVV10 at one k-point, without spin. A cell counts as relaxed if no force is over 0.15 eV/Å. A learned potential proposes how the ions follow a strain or a field, and directions in which it slides are pinned. That can leave one cell's modulus a fifth too high. The moduli are Voigt's averages, an upper bound. Neighbours are counted within 0.4 Å of the sum of their covalent radii but not across four-membered rings, and their means are over the atoms other than hydrogen. The mean bond length averages each kind of bond's median, and leaves out bonds to hydrogen. The formation energy is from the elements' crystals and molecules, whose runs had their own cutoff and k-meshes, with no correction. The electrons' responses are plain r²SCAN's. The spectrum is of independent electrons on a finer mesh, with the empty bands raised by HSE06's shift. The index is at 633 nm, from ε∞ in a finite field, with that spectrum's dispersion. A defect's absorption can pull a cell's index below √ε∞.", "check_against_measurements": {"summary": "Against measurements on deposited films, at their measured densities, this method's mean error, and its root-mean-square error in a change, were: Young's modulus 15% high and 31% (9 cases, and 4 with no value); index 31% high and 76% (10 cases, and 7 with no value); dielectric constant κ 4% low and 23% (13 cases, and 1 with no value). Over amorphous materials of all sorts, they were 1% high and 2% for 50 bond lengths, and 1% high and 13% for 53 coordination numbers. The index did no better than predicting no change. No formation energy or thermal conductivity was compared.", "properties": {"Young's modulus": {"bar": "missed, with an error in a change of 31%, against a bar of 22% and 143% for predicting no change", "least_change_taken_as_resolved": "37%"}, "dielectric constant κ": {"bar": "missed, with an error in a change of 23%, against a bar of 15% and 40% for predicting no change", "least_change_taken_as_resolved": "27%"}, "mean bond length": {"bar": "missed, with an error in a change of 2.7% among films, against a bar of 2% and 22% for predicting no change", "least_change_taken_as_resolved": "4%"}, "mean coordination number": {"bar": "missed, with an error in a change of 13% (15% among films), against a bar of 10% and 69% for predicting no change", "least_change_taken_as_resolved": "17%"}}, "failed": {"refractive index": "an error in a change of 76%, against a bar of 3.5% and 18% for predicting no change"}}, "atoms_in_the_cell": {"C": 61, "H": 10, "Si": 38}, "density_g_per_cm3": 2.384, "youngs_modulus_gpa": 212.394, "mean_coordination": 3.778, "mean_bond_length_angstrom": 1.826, "formation_energy_ev_per_atom": 0.334, "pressure_gpa": -1.981, "bulk_modulus_gpa": 123.297, "shear_modulus_gpa": 87.557, "hse06_gap_between_levels_at_gamma_ev": 0.96, "failures": ["It gave no response to a field. Its ε∞ was very uneven or far too large, as a level in the gap can make it, and is left out."], "structure_from_the_learned_potential": {"cubic_cell_side_angstrom": 10.803, "positions_angstrom": {"C": [[0.764, 3.191, 5.39], [5.53, 0.956, 0.78], [9.538, 6.315, 6.94], [9.995, 5.353, 1.5], [1.942, 4.19, 10.755], [7.167, 5.726, 8.268], [8.316, 3.555, 2.602], [4.846, 8.057, 10.192], [5.855, 10.529, 0.144], [9.148, 5.599, 5.704], [4.456, 2.552, 9.35], [6.648, 8.984, 5.19], [8.222, 3.773, 7.165], [3.483, 4.797, 3.919], [8.893, 4.907, 2.563], [4.323, 9.268, 7.608], [0.722, 6.672, 9.125], [10.55, 1.623, 2.741], [1.958, 1.404, 7.612], [0.744, 1.093, 2.013], [6.802, 4.185, 7.694], [2.559, 0.903, 10.599], [4.509, 5.491, 9.434], [1.163, 9.311, 7.069], [0.147, 10.306, 9.914], [6.734, 9.61, 1.01], [4.193, 7.332, 5.485], [6.392, 6.132, 4.156], [2.001, 5.869, 6.307], [4.527, 7.092, 2.153], [7.198, 6.694, 0.666], [8.785, 1.574, 5.167], [6.258, 6.718, 7.502], [8.525, 7.474, 0.172], [7.01, 3.809, 10.595], [0.744, 5.694, 3.41], [0.616, 8.111, 1.295], [5.689, 4.243, 6.586], [9.652, 2.09, 10.735], [3.344, 6.556, 1.455], [8.337, 4.511, 5.854], [0.564, 5.032, 2.036], [7.33, 1.434, 8.533], [7.138, 9.233, 8.783], [3.234, 6.751, 6.587], [10.759, 4.192, 8.143], [8.766, 5.822, 8.219], [7.419, 10.152, 2.166], [8.792, 7.543, 3.144], [2.7, 10.258, 0.07], [7.514, 0.816, 2.252], [6.44, 1.55, 1.571], [6.929, 3.437, 3.349], [1.953, 7.602, 9.431], [9.173, 4.282, 8.283], [4.484, 10.522, 8.487], [4.407, 3.592, 1.153], [9.497, 10.203, 9.878], [10.071, 1.348, 7.742], [1.65, 4.441, 1.335], [9.88, 5.057, 0.018]], "H": [[7.834, 9.229, 7.942], [9.004, 9.973, 4.337], [7.123, 9.617, 5.945], [2.368, 1.145, 6.624], [4.104, 3.974, 4.289], [0.31, 8.629, 7.054], [5.119, 3.308, 6.58], [9.437, 7.397, 6.78], [1.698, 0.796, 2.45], [1.352, 9.617, 6.034]], "Si": [[8.496, 1.882, 6.94], [8.864, 3.73, 10.158], [7.984, 9.133, 3.705], [0.576, 2.687, 7.212], [6.729, 4.496, 4.898], [6.227, 3.346, 1.546], [1.753, 4.789, 4.828], [3.731, 4.051, 10.193], [6.291, 7.235, 5.679], [1.592, 6.918, 2.14], [3.479, 6.85, 10.308], [9.033, 1.067, 9.293], [2.652, 8.276, 7.722], [6.269, 0.024, 9.004], [0.645, 1.114, 0.129], [4.3, 9.763, 10.279], [4.556, 6.397, 3.886], [0.564, 5.856, 7.423], [9.702, 6.042, 3.95], [9.628, 6.567, 9.746], [10.396, 2.174, 4.521], [5.795, 7.887, 0.988], [7.705, 1.835, 3.826], [1.334, 9.027, 10.657], [3.351, 1.211, 8.765], [0.633, 0.084, 8.035], [4.665, 5.7, 7.489], [9.079, 2.043, 1.709], [5.687, 8.173, 8.496], [4.059, 1.92, 0.36], [9.775, 7.447, 1.557], [3.301, 4.639, 2.1], [0.613, 4.832, 9.777], [7.536, 6.273, 2.584], [4.707, 9.114, 5.695], [6.296, 2.922, 9.065], [8.155, 9.131, 10.354], [6.464, 5.512, 10.086]]}}, "structure_relaxed_by_dft": {"cubic_cell_side_angstrom": 10.803, "positions_angstrom": {"C": [[0.725, 3.207, 5.405], [5.574, 0.963, 0.737], [9.541, 6.335, 6.948], [9.991, 5.41, 1.547], [1.96, 4.236, 10.785], [7.176, 5.723, 8.255], [8.346, 3.486, 2.702], [4.855, 8.105, 10.133], [5.909, 10.504, 0.13], [9.111, 5.636, 5.716], [4.454, 2.556, 9.328], [6.653, 8.973, 5.182], [8.226, 3.785, 7.185], [3.464, 4.688, 3.99], [8.911, 4.909, 2.616], [4.361, 9.251, 7.533], [0.734, 6.701, 9.136], [10.505, 1.612, 2.791], [2.012, 1.462, 7.602], [0.615, 0.874, 2.134], [6.813, 4.182, 7.711], [2.508, 0.871, 0.176], [4.516, 5.498, 9.456], [1.19, 9.363, 7.025], [0.268, 10.365, 9.883], [6.55, 9.618, 1.205], [4.131, 7.32, 5.442], [6.33, 6.131, 4.102], [2.028, 5.844, 6.351], [4.426, 7.118, 2.102], [7.172, 6.716, 0.657], [8.737, 1.552, 5.208], [6.247, 6.692, 7.466], [8.485, 7.511, 0.164], [7.015, 3.82, 10.628], [0.755, 5.735, 3.497], [0.608, 8.123, 1.279], [5.692, 4.214, 6.595], [9.688, 2.067, 10.759], [3.281, 6.829, 1.404], [8.319, 4.53, 5.864], [0.58, 5.103, 2.075], [7.385, 1.442, 8.552], [7.173, 9.2, 8.637], [3.183, 6.796, 6.542], [10.775, 4.211, 8.181], [8.772, 5.83, 8.229], [7.325, 10.148, 2.218], [8.762, 7.558, 3.139], [2.737, 10.309, 0.096], [7.546, 0.839, 2.231], [6.434, 1.546, 1.57], [6.871, 3.49, 3.307], [1.969, 7.664, 9.395], [9.18, 4.295, 8.313], [4.559, 10.537, 8.406], [4.396, 3.523, 1.139], [9.62, 10.145, 9.645], [10.136, 1.38, 7.73], [1.677, 4.486, 1.386], [9.882, 5.085, 0.058]], "H": [[7.78, 9.222, 7.73], [9.015, 9.962, 4.353], [7.098, 9.612, 5.954], [2.251, 1.137, 6.566], [4.143, 3.983, 4.492], [0.326, 8.685, 7.005], [5.154, 3.252, 6.569], [9.435, 7.423, 6.816], [1.486, 0.416, 2.612], [1.359, 9.682, 5.986]], "Si": [[8.519, 1.89, 6.958], [8.894, 3.731, 10.203], [7.96, 9.142, 3.73], [0.579, 2.732, 7.23], [6.733, 4.494, 4.88], [6.233, 3.34, 1.547], [1.709, 4.754, 4.87], [3.704, 4.07, 10.215], [6.282, 7.226, 5.643], [1.546, 6.885, 2.157], [3.475, 6.915, 10.244], [9.108, 1.054, 9.285], [2.658, 8.321, 7.685], [6.396, 10.795, 9.031], [0.576, 1.043, 0.265], [4.353, 9.827, 10.223], [4.488, 6.362, 3.87], [0.546, 5.88, 7.454], [9.676, 6.055, 3.969], [9.631, 6.584, 9.756], [10.322, 2.196, 4.553], [5.793, 7.906, 0.945], [7.727, 1.924, 3.814], [1.329, 9.022, 10.636], [3.616, 1.3, 8.379], [0.682, 0.102, 8.046], [4.667, 5.671, 7.489], [9.044, 2.006, 1.721], [5.685, 8.176, 8.425], [4.083, 1.874, 0.301], [9.745, 7.466, 1.565], [3.24, 4.213, 2.276], [0.617, 4.868, 9.819], [7.549, 6.244, 2.566], [4.685, 9.153, 5.602], [6.35, 2.915, 9.109], [8.363, 9.05, 10.025], [6.482, 5.525, 10.076]]}}, "run_times": ["melt and quenches on learned NEPs in LAMMPS, and an anneal on PET-MAD-S 1.6, 6 runs (109 to 111 atoms): 5,133 to 5,765 s each on 4 vCPUs (AMD EPYC).", "r²SCAN+rVV10 relaxation in VASP, 6 runs (109 to 111 atoms): 401 to 1,188 s each on 16 vCPUs (AMD EPYC, Intel Xeon).", "r²SCAN response to a field in VASP, 3 runs (109 atoms): 863 to 2,049 s each on 16 vCPUs (AMD EPYC, Intel Xeon).", "a step, with no result: 9,388 s on 16 vCPUs (AMD EPYC).", "r²SCAN+rVV10 elastic constants in VASP, 6 runs (109 to 111 atoms): 977 to 1,492 s each on 16 vCPUs (AMD EPYC).", "HSE06 levels in VASP, 4 runs (109 atoms): 80 to 166 s each on 16 vCPUs (AMD EPYC, Intel Xeon).", "r²SCAN optical spectrum in VASP, 4 runs (109 atoms): 394 to 432 s each on 16 vCPUs (AMD EPYC, Intel Xeon).", "r²SCAN+rVV10 force constants in VASP, with no result: 382 s on 16 vCPUs (Intel Xeon).", "r²SCAN+rVV10 force constants in VASP (109 atoms): 1,314 s on 16 vCPUs (AMD EPYC).", "r²SCAN response to a field in VASP, with no result: 187 s on 16 vCPUs (AMD EPYC)."]}